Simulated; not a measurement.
{"step": "Mo(acac)3* → Mo(acac)2* + acac*", "abbreviations": {"acac": "acetylacetonate, C5H7O2"}, "face": "Mo(110)", "about": "Part of a network of reactions for the thermal atomic layer deposition of Mo on itself. The slab was cut from the crystal at rev-vdW-DF2's lattice (a = 3.149 Å), and is 6.7 Å thick, with its lowest 50% of atoms held. In rev-vdW-DF2's tests of this slab with Cl, CO and an adatom, a finer k-mesh than the energies' moved an energy of adsorption by up to 0.03 eV (1.5%), a wider cell (where the site was the same) by 0.02 eV (0.8%), and more held layers by 0.02 eV (0.9%), where the percentages are of those energies' mean size. ", "method": "Plane-wave PAW DFT in our DFT code. rev-vdW-DF2 made the structures and vibrations, from starts that learned potentials proposed, and r²SCAN+rVV10, optB88-vdW and RPBE are single points on those structures. optB88-vdW is close kin to rev-vdW-DF2, so their agreement shows little, and RPBE has no dispersion, so it binds large fragments too weakly. A star marks what is adsorbed. Each fragment is alone in its cell on a clean face, where a film that grows is crowded and rough. Energies are electronic, with no zero-point energy unless they say so. The slab is Mo100, with its lowest 50 atoms held, in a cell of 1.75 nm² by 27.5 Å, with a dipole correction. Its k-mesh is 2×2 shifted for structures and 3×3 for energies, which are extrapolated from a Gaussian smearing of 0.2 eV. Each energy had a search for lower electronic states. rev-vdW-DF2's also tested for a magnet, and the other methods have spin only where it found one. Wavenumbers are with the slab held still, so by the reduced mass the stretch of a bond to one of its atoms is too low, by up to about half where that atom is much the lighter. Reactants and products are each at their lowest found, and apart, from runs that aren't among those timed here. For a metal complex that any cycle doses, a whole silane, H2, O2, O3 and N2O, that is only among the forms in which it lands from the gas. Free molecules and solids were relaxed in rev-vdW-DF2 too, in cells and meshes of their own, and each method has one cutoff for them and the slab. Atoms count as bonded within 1.22 times the sum of their covalent radii plus 0.1 Å, and hollows of different stacking aren't told apart.", "search": "The learned potential PET-MAD began 32 scans, and refined the lowest, which it also tried at 24 other places. Another learned potential climbed from 32 copies of the lowest tops. DFT tried 4 of the lowest paths, and a lower one may exist. Moves between sites and conformers are taken to be faster than the step. One calculator jumped between all these structures, which is the likely cause of any warning on its trajectory's energy.", "known_errors": ["Against 15 barriers of small molecules on Ru, Rh, Ir and NiAl, derived from measurements (three are those of functionals that match molecular beams, one of them RPBE), the mean absolute error was 0.41 eV (46% of the mean size) in rev-vdW-DF2, 0.50 (55%) in r²SCAN+rVV10, 0.35 (39%) in optB88-vdW and 0.16 (18%) in RPBE. On average rev-vdW-DF2 put the 7 from the gas 0.56 eV (77%) too low, the 5 splittings on the surface 0.29 eV (31%) too low and the 3 recombinations 0.28 eV (22%) too high. In rev-vdW-DF2, 29 differences between them of over 0.2 eV (0.87 on average) were 58% off, and 86% had the right sign. So rev-vdW-DF2 missed our pass mark (0.2 eV and 25%, with differences under 50% off and 85% right in sign). RPBE met it. Trends between faces are barely tested. No measured case had a halogen, a precursor or a large ligand, or was on Mo or a silicide.", "In all 26 whole reactions that were checked against tabulated enthalpies (of metal halides, carbonyls and RuO₄), all four methods put the way from the gaseous precursor to the film too far uphill, by a mean 1.6 to 1.9 eV a molecule (47% to 57% of the mean size). Their spread doesn't show this error, and how it's shared among the steps is unknown.", "A random 162 steps were searched again on PET-MAD alone, about three times as hard and from another seed. In rev-vdW-DF2 its top was over 0.1 eV lower (about 14% of a typical barrier) in 24, and that much higher in 11. Only 10 of the lower ones were converged saddles that lead to the products, and those were at most 0.5 eV lower.", "As a test of the program alone, VASP made r²SCAN+rVV10 single points on the same structures for 1099 steps of smaller fragments without spin. Its barriers differed from our DFT code's by a mean 0.004 eV (0.6% of their mean size), and by at most 0.03."], "outcome": "The top is a saddle that was converged on DFT's forces, with a negative curvature along its mode. DFT relaxations from its two sides gave the structures before and after it. Those could stop at 0.05 eV/Å, so either may be a shelf and no true minimum.", "top_above_the_reactants_eV": {"rev-vdW-DF2": 1.02, "r²SCAN+rVV10": 1.27, "optB88-vdW": 0.94, "RPBE": 1.58, "range": "0.64 eV, 53% of their mean size (0.33 eV without RPBE)"}, "top_above_the_free_molecule_eV": {"rev-vdW-DF2": -5.81, "r²SCAN+rVV10": -6.01, "optB88-vdW": -5.56, "RPBE": -0.41, "range": "5.60 eV, 126% of their mean size (0.45 eV without RPBE)", "signs": "agree"}, "reaction_energy_eV": {"rev-vdW-DF2": -1.11, "r²SCAN+rVV10": -1.04, "optB88-vdW": -0.97, "RPBE": -0.5, "range": "0.61 eV, 67% of their mean size (0.14 eV without RPBE)", "signs": "agree"}, "rates": {"about": "By transition-state theory, at kT/h over the highest in free energy of the top and the two sides, with no tunnelling, diffusion or count of equivalent paths. Where two fragments meet, a constant is per site, and is to be multiplied by both coverages. The adsorbate's atoms vibrate harmonically on a rigid slab, with imaginary modes and those under 50 cm⁻¹ raised to that, which understates the entropy of what is loosely bound.", "°C": [200, 300, 400], "forward": {"rev-vdW-DF2_zero_point_change_to_the_top_eV": -0.03, "rev-vdW-DF2_prefactor_over_the_top_at_300_°C_per_s": "7.3e+12", "log10_rate_constant_per_s": {"rev-vdW-DF2": [2.2, 4.1, 5.5], "r²SCAN+rVV10": [-0.5, 1.9, 3.6], "optB88-vdW": [3.1, 4.8, 6.1], "RPBE": [-3.8, -0.8, 1.3], "range": [6.9, 5.6, 4.8], "range_without_RPBE": [3.6, 2.9, 2.5]}}, "backward": {"rev-vdW-DF2_zero_point_change_to_the_top_eV": 0.05, "rev-vdW-DF2_prefactor_over_the_top_at_300_°C_per_s": "1.2e+13", "log10_rate_constant_per_s": {"rev-vdW-DF2": [-10.2, -6.1, -3.2], "r²SCAN+rVV10": [-12.1, -7.7, -4.6], "optB88-vdW": [-7.8, -4.1, -1.5], "RPBE": [-9.7, -5.7, -2.9], "range": [4.3, 3.6, 3.1], "range_without_RPBE": [4.3, 3.6, 3.1]}}, "from_the_gas": {"about": "Of an ideal gas that is trapped at every collision, and then either leaves or takes this step, on 15 sites a nm².", "collisions_per_site_and_s_at_10_Pa": [4100.0, 3700.0, 3400.0], "log10_chance_per_collision": {"rev-vdW-DF2": [0.0, 0.0, 0.0], "r²SCAN+rVV10": [0.0, 0.0, 0.0], "optB88-vdW": [0.0, 0.0, 0.0], "RPBE": [-5.1, -6.2, -6.8], "range": [5.1, 6.2, 6.8], "range_without_RPBE": [0.0, 0.0, 0.0]}}}, "in_rev-vdW-DF2": {"apart": {"Mo(acac)3*": "Mo to 4 Mo; H to 1 Mo (×3); C to 2 Mo; O to 1 Mo (×5); C to 1 Mo (×5); C to 3 Mo (×2)", "Mo(acac)2*": "Mo to 4 Mo; C to 1 Mo (×6); H to 1 Mo (×4); C to 3 Mo (×2); O to 1 Mo (×4)", "acac*": "C to 1 Mo (×2); O to 2 Mo (×2); C to 2 Mo"}, "along_the_path": {"before": {"eV_against_the_top_on_the_structures_mesh": -0.56, "parting_Mo1–C38_Å": 2.33, "bonded": "Mo to 4 Mo; C to 1 Mo (×5); H to 1 Mo; C to 3 Mo; O to 1 Mo (×3); C to 2 Mo; O to 3 Mo (×3)"}, "top": {"eV_against_the_top_on_the_structures_mesh": 0.0, "parting_Mo1–C38_Å": 3.53, "bonded": "Mo to 4 Mo; C to 1 Mo (×6); H to 1 Mo; C to 2 Mo; O to 1 Mo (×3); O to 3 Mo (×3)"}, "after": {"eV_against_the_top_on_the_structures_mesh": -0.02, "parting_Mo1–C38_Å": 3.92, "bonded": "Mo to 4 Mo; C to 1 Mo (×6); H to 1 Mo; C to 2 Mo; O to 1 Mo (×3); O to 3 Mo (×3)"}}, "at_the_top": {"bonds_to_the_slab_Å": {"Mo1–Mo(s)": [2.49, 2.52, 2.66, 3.14], "C2–Mo(s)": [2.61], "H3–Mo(s)": [2.07], "C6–Mo(s)": [2.51, 2.57], "O7–Mo(s)": [2.18], "C8–Mo(s)": [2.26], "C10–Mo(s)": [2.45], "O15–Mo(s)": [2.16], "C20–Mo(s)": [2.27], "O21–Mo(s)": [2.16, 2.34, 2.49], "C22–Mo(s)": [2.51], "C24–Mo(s)": [2.28], "O29–Mo(s)": [2.13], "O35–Mo(s)": [2.16, 2.19, 2.35], "O43–Mo(s)": [2.16, 2.2, 2.33]}, "own_bonds_Å": {"C2–H3": 1.15, "C2–C6": 1.51, "Mo1–O7": 2.11, "C6–O7": 1.4, "C6–C8": 1.45, "C8–C10": 1.43, "C10–C11": 1.51, "Mo1–O15": 2.09, "C10–O15": 1.4, "C16–C20": 1.5, "C20–O21": 1.38, "C20–C22": 1.42, "C22–C24": 1.46, "C24–C25": 1.52, "Mo1–O29": 2.06, "C24–O29": 1.43, "C30–C34": 1.49, "C34–O35": 1.36, "C34–C36": 1.39, "C36–C38": 1.41, "C38–C39": 1.49, "C38–O43": 1.37}, "bader_charge_e": -3.63, "bader_charges_e": {"Mo1": 0.91, "C2": -0.04, "C6": 0.29, "O7": -1.1, "C8": -0.17, "C10": 0.33, "C11": -0.02, "O15": -1.11, "C16": 0.02, "C20": 0.4, "O21": -1.12, "C22": -0.16, "C24": 0.26, "C25": 0.01, "O29": -1.1, "C30": 0.03, "C34": 0.5, "O35": -1.19, "C36": -0.01, "C38": 0.47, "C39": 0.02, "O43": -1.19}, "work_function_eV": {"clean": 4.84, "with_it": 3.46}, "d_band_centre_of_the_bonded_atoms_when_clean_eV": -0.2, "largest_move_of_a_slab_atom_Å": 0.17, "wavenumbers_cm-1": "62i 63 78 83 88 93 104 111 123 148 167 172 175 178 182 187 196 197 202 207 212 218 226 235 245 251 254 269 269 275 280 292 302 309 330 346 367 370 376 389 421 422 425 436 475 485 505 511 534 536 542 613 618 627 678 786 788 803 806 827 846 853 883 925 928 967 970 985 995 1000 1001 1002 1006 1007 1026 1036 1043 1107 1132 1150 1179 1189 1192 1234 1266 1282 1304 1322 1331 1341 1346 1350 1353 1362 1374 1400 1402 1403 1407 1411 1417 1423 1435 1441 1442 1475 1508 1521 2358 2571 2855 2860 2895 2902 2910 2926 2945 2945 2968 2990 3005 3020 3028 3028 3030 3031 3035 3056 3066", "structure_Å": "Mo1 0.00 0.00 1.95; C2 -2.32 3.73 2.69; H3 -3.20 3.96 1.99; H4 -2.00 4.71 3.08; H5 -2.81 3.14 3.48; C6 -1.15 2.95 2.13; O7 -1.38 1.57 2.24; C8 0.16 3.49 2.40; H9 0.21 4.47 2.88; C10 1.41 2.83 2.17; C11 2.65 3.44 2.76; H12 2.91 2.90 3.69; H13 3.59 3.29 2.14; H14 2.53 4.51 2.96; O15 1.51 1.43 2.14; C16 -3.08 -5.63 3.03; H17 -2.60 -5.70 4.03; H18 -2.94 -6.60 2.52; H19 -4.15 -5.46 3.18; C20 -2.45 -4.51 2.26; O21 -1.26 -4.83 1.64; C22 -3.01 -3.21 2.29; H23 -4.03 -3.25 2.69; C24 -2.54 -1.83 2.19; C25 -3.12 -0.92 3.27; H26 -4.21 -1.05 3.33; H27 -2.68 -1.17 4.25; H28 -2.92 0.14 3.05; O29 -1.11 -1.72 2.13; C30 4.81 -0.32 3.53; H31 4.86 -0.62 4.59; H32 5.82 -0.44 3.09; H33 4.56 0.75 3.47; C34 3.80 -1.13 2.80; O35 3.60 -0.78 1.50; C36 2.92 -2.01 3.41; H37 2.99 -2.07 4.50; C38 1.91 -2.82 2.85; C39 0.98 -3.62 3.68; H40 1.13 -3.43 4.75; H41 -0.07 -3.39 3.42; H42 1.12 -4.70 3.48; O43 1.91 -3.17 1.52; Mo(s) 1.20 1.05 0.04; Mo(s) 2.05 -1.49 0.11; Mo(s) -1.61 1.07 0.13; Mo(s) -0.64 -1.53 0.06; Mo(s) -2.43 3.66 0.09; Mo(s) 0.31 3.67 0.15; Mo(s) -2.50 -4.14 0.01; Mo(s) -1.44 -6.71 0.03; Mo(s) 0.34 -4.11 0.09; Mo(s) -3.40 -1.54 0.10; Mo(s) 3.96 1.00 0.01; Mo(s) 4.93 -1.60 0.01; Mo(s) 3.11 -4.16 0.03"}}, "notes": ["Whatever has over nine atoms other than H is in a wider cell than the rest. Each energy is taken against its own cell's clean slab."], "run_times": ["a search for a fragment's poses with the learned potential PET-MAD (143 atoms): 2,936 s on 16 vCPUs (AMD EPYC).", "a search for a step's saddles with the learned potential PET-MAD (143 atoms): 4,518 s on 16 vCPUs (Intel Xeon).", "rev-vdW-DF2 search for a saddle and its ends in our DFT code, with the learned potential PET-MAD choosing the steps, 2 runs (143 atoms): 2,499 to 3,286 s each on 16 vCPUs (Intel Xeon).", "rev-vdW-DF2 relaxation of a slab in our DFT code (100 atoms): 112 s on 16 vCPUs (AMD EPYC).", "rev-vdW-DF2 single point on a slab in our DFT code, with a search for lower electronic states, 2 runs (100 atoms): 46 to 698 s each on 16 vCPUs (AMD EPYC).", "r²SCAN+rVV10 single point on a slab in our DFT code, with a search for lower electronic states, 2 runs (100 to 143 atoms): 342 to 667 s each on 16 vCPUs (AMD EPYC, Intel Xeon).", "optB88-vdW single point on a slab in our DFT code, with a search for lower electronic states, 2 runs (100 to 143 atoms): 82 to 212 s each on 16 vCPUs (AMD EPYC, Intel Xeon).", "RPBE single point on a slab in our DFT code, with a search for lower electronic states, 2 runs (100 to 143 atoms): 78 to 281 s each on 16 vCPUs (AMD EPYC, Intel Xeon).", "searches for saddles and their ends with a learned potential, and not DFT (143 atoms): 15 s on one shared H100.", "a run of our DFT code that needed more memory (143 atoms): 229 s on 16 vCPUs (AMD EPYC).", "rev-vdW-DF2 single point on a slab in our DFT code, with a search for lower electronic states (143 atoms): 489 s on 32 vCPUs (Intel Xeon).", "rev-vdW-DF2 force constants of an adsorbate by finite differences in our DFT code, 8 runs (143 atoms): 1,396 to 3,701 s each on 16 vCPUs (AMD EPYC, Intel Xeon)."]}